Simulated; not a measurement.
{"property": "binding energies and charge levels of a defect pair", "host": "SiGe, ordered as zinc blende (the real alloy is random)", "formula": "SiGe", "space_group": "F-43m", "defect": "Sb on a site of Si next to Sb on a site of Si", "symbol": "Sb_Si–Sb_Si", "method": "The defects' values and the gaps are calculated by DFT, and not measured. The main ones are the hybrid HSE06's, with r²SCAN's beside them where those were obtained. The program is the DFT code (and for some runs version 0.2.0), a plane-wave PAW code, at 420 eV, with one mean-value k-point in each supercell. In every functional the cell is held at r²SCAN's lattice, and the host's sites and the distances between them are r²SCAN's. At each charge r²SCAN relaxed many starts in the small cell (sites, bonds made or broken, spins and random moves), and the best of those in the main cell. HSE06 then relaxed the best few at the charges that might be stable, with further starts where a carrier might settle on one atom. In the main cell the lowest states' energies add r²SCAN's change from that k-point to a 2×2×2 mesh. Charged cells have Kumagai and Oba's correction (Phys. Rev. B 89, 195205), by our own code, with the static permittivity. Band edges are the perfect crystal's in the same functional, a hybrid's from a coarse mesh plus r²SCAN's change to a fine one, and they aren't shifted to the measured gap. As a check of the size, r²SCAN's lowest structures were relaxed again in the large cell. There is no spin–orbit coupling, dispersion term or vibrational energy. Each run's spin is collinear and fixed. Open shells with no net spin were tried only on dangling bonds in a covalent crystal, or where some moments had turned over by themselves. Holes on separate anions were mostly tried only with parallel spins, so their net spin is undecided.", "known_error": "Against 60 measured levels of pairs, most of them in Si and none a deep one in an oxide, this method's HSE06 missed by 0.09 eV on average and by at most 0.42, so close levels or spins may be in the wrong order, and 14 of the 60 came out metastable or at or beyond a band's edge. Against 18 measured binding energies HSE06 missed by 0.21 eV on average and by at most 0.74, nearly always binding too strongly. Other functionals' values weren't checked against measurements. Levels in wide-gap oxides and nitrides are probably less sure, since they move with the share of exact exchange. The large cell moved about 95% of r²SCAN's levels and bindings by 0.09 eV or less, though it tends to move a layered host's further. Searching 61 defects again, with three times the random moves, found a lower state in HSE06 for 5 of them, by 0.2 to 0.5 eV, and at 7 of 183 stable charges.", "definitions": "The two parts are nearest neighbours of their kinds of site, and an interstitial lies beside its partner or on an atom beside it. A binding energy is the separate parts' energy less the pair's, so it's positive where they attract. At a fixed charge the parts share it in the cheapest way that their counted states allow, which may leave a hole (h⁺) or an electron (e⁻) to the crystal. At a given Fermi level each has its own stable charge, and electrons come and go at that level. A neutral defect is the lowest of its neutral state and its charged ones with their carriers given to the crystal, at the band's edge or self-trapped. Each charge has the lowest sites, shape and spin that were found for it, so a level may join states on unlike sites. Levels are thermodynamic. Stable charges, structures and unlabelled values are HSE06's. A level at or just beyond an edge is of a localised state, and may lie inside the real gap, above all where HSE06's is too narrow. Another functional's values are for the same charges, from its own valence band, and may lie outside its own gap. They're left out where no such state was obtained in it, or its lowest isn't counted. A state isn't counted if a carrier has over 30% of its weight spread on the far half of the atoms, so shallow, hydrogen-like levels are missing, and such a donor or acceptor shows as charged across the gap. Nor is one in which the host breaks down at an extreme charge, by joining its anions with more holes than the parts bring or by further atoms leaving their sites, though most that have a milder charge's shape do count, as do most pairs with v_O at +2. Such states weren't searched in full. A state's energy is its cell's less the perfect cell's, with its electrons exchanged at the valence band's top and no reservoir for its atoms. Its nearest atoms are in Å from its middle. An atom's moment is the spin in its share of the cell, which can be a neighbour's dangling bond's. A small v is a vacancy.", "notes_with_values_in_HSE06_unless_they_name_another_method": ["Some of these results are doubtful; see the notes after them."], "band_gap_eV": {"HSE06": 1.1, "r2SCAN": 0.77}, "binding_energies": {"at_fixed_charge": [{"reaction": "Sb_Si(+1) + Sb_Si(+1) → Sb_Si–Sb_Si(+2)", "binding_eV": {"HSE06": -0.32, "r2SCAN": -0.31, "r2SCAN_in_the_large_cell": -0.3}}], "by_fermi_level_in_HSE06": [{"fermi_level": "the valence band's top", "reaction": "Sb_Si(+1) + Sb_Si(+1) → Sb_Si–Sb_Si(+2)", "binding_eV": {"HSE06": -0.32}}, {"fermi_level": "mid-gap", "reaction": "Sb_Si(+1) + Sb_Si(+1) → Sb_Si–Sb_Si(+2)", "binding_eV": {"HSE06": -0.32}}, {"fermi_level": "the conduction band's bottom", "reaction": "Sb_Si(+1) + Sb_Si(+1) → Sb_Si–Sb_Si(+2)", "binding_eV": {"HSE06": -0.32}}], "between_neutral_defects_in_HSE06": {"binding_eV": {"HSE06": -0.32}, "with_their_carriers_in_the_crystal": ["Sb_Si–Sb_Si(+2)", "Sb_Si(+1)"]}, "further_apart_in_r2SCAN": {"charge": 2, "about": "Some pairings beyond nearest neighbours, on the nearest pair's kinds of site, each relaxed once at its spin, with no search. A negative energy means that it's bound more strongly.", "pairings": [{"sites_apart_Å": 5.55, "energy_above_the_nearest_pair_eV": {"r2SCAN": -0.1}}]}}, "stable_charges_in_HSE06": [2], "charge_transition_levels": [], "parts_alone": {"Sb_Si": {"stable_charges_in_HSE06": [1], "charge_transition_levels": []}}, "states": [{"method": "HSE06, with r²SCAN's change to the finer mesh in its energy", "charge": 2, "stable_for_fermi_levels_eV": [0.0, 1.1], "net_spin_μB": 0, "structure": "One Sb lies on a 4-fold site of Si, with 4 Ge at 2.60 to 2.61 Å. One Sb lies on a 4-fold site of Si, with 4 Ge at 2.60 to 2.61 Å. Those two atoms are 4.02 Å apart.", "energy_eV": {"HSE06": -11704.317}, "of_which_Kumagai_Oba_correction_eV": 0.544, "nearest_atoms": ["Sb 0.00 -1.42 -1.42", "Sb 0.00 1.42 1.42", "Ge -1.64 0.01 -0.01", "Ge -1.54 -2.91 -2.92", "Ge -1.54 2.92 2.91", "Ge 1.49 0.13 -2.91", "Ge 1.49 2.91 -0.13", "Ge 1.49 -2.91 0.12", "Ge 1.49 -0.13 2.91"]}], "search": {"charges_tried": [-2, -1, 0, 1, 2, 3, 4], "r2SCAN_relaxations_in_the_small_cell": 262, "r2SCAN_relaxations_in_the_main_cell": 14, "HSE06_relaxations": 4}, "host_crystal": {"lattice": "relaxed in r²SCAN", "primitive_cell_Å": ["2.7725 -2.7725 0.0000", "-2.7725 0.0000 -2.7724", "2.7725 2.7725 0.0000"], "atoms_Å": ["Ge 2.7725 2.7725 0.0000", "Si 1.3863 -1.3863 -1.3862"], "static_permittivity_in_r2SCAN_xx_yy_zz": [13.0, 13.0, 13.0], "supercells": {"small": {"atoms": 64, "nearest_image_Å": 11.1}, "main": {"atoms": 216, "nearest_image_Å": 16.6, "matrix": [[3, 6, 3], [3, 0, 3], [3, 0, -3]], "k_point": [0.23, -0.23, -0.25]}, "large": {"atoms": 512, "nearest_image_Å": 22.2}}}, "notes_on_the_results": {"notes_with_values_in_HSE06_unless_they_name_another_method": ["Sb_Si–Sb_Si(+1) has a state whose carrier is too diffuse for this cell (35% of it is on the far half of the atoms), which isn't counted. As the cell gives it, it would be stable by up to 0.16 eV, so a level near that band may be missing.", "Sb_Si–Sb_Si(0) has a state whose carrier is too diffuse for this cell (36% of it is on the far half of the atoms), which isn't counted. As the cell gives it, it would be stable by up to 0.16 eV, so a level near that band may be missing."]}, "run_times": ["search of many r²SCAN relaxations, four at a time, in the small cell, 9 runs (64 atoms): 399 to 1,391 s each on 16 vCPUs (AMD EPYC).", "r²SCAN relaxation, in the main cell, 16 runs: 5 to 12 s each on one H100.", "HSE06 band edges, in the primitive cell (2 atoms): 12 s on 32 vCPUs (AMD EPYC).", "r²SCAN band edges, in the primitive cell, 2 runs (2 atoms): 7 to 19 s each on 32 vCPUs (AMD EPYC).", "HSE06 relaxation, in the main cell, 5 runs: 10 to 957 s each on one H100.", "r²SCAN single point, in the main cell on 2×2×2 k-points, 11 runs: 7 to 14 s each on one H100.", "r²SCAN single point, in the main cell, 4 runs: 4 to 6 s each on one H100.", "r²SCAN relaxation, in the large cell, 5 runs: 13 to 28 s each on one H100."]}